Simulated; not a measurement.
{"formula": "HfRh4Ga3", "space_group": "P4/mmm", "property": "plasma frequency and Fermi velocity", "method": {"name": "r²SCAN", "program": "The DFT code and BoltzTraP2 26.3.1", "known_error": "In our tests on 28 metals, its plasma frequencies missed the measured ones by 13% in the median and were mostly too high, most of all in the magnets Fe and FeSn, at 1.7 and 2.6 times the measured."}, "notes": ["BoltzTraP2 interpolated the bands from 432 irreducible k-points. The sums over the Fermi surface are at 300 K, without spin–orbit coupling. The plasma frequency is Drude's, unscreened. All electrons are taken to have one mean free path λ, which isn't calculated. Correlations that make electrons heavier are left out."], "structure": {"cell": {"a": 4.189, "c": 6.569}, "sites": [["Hf", "1a", 0, 0, 0], ["Rh", "4i", 0, 0.5, 0.2644], ["Ga", "1b", 0, 0, 0.5], ["Ga", "1c", 0.5, 0.5, 0], ["Ga", "1d", 0.5, 0.5, 0.5]], "relaxed_in": "r²SCAN", "starting_structure": "a calculated one from the Alexandria database"}, "values": {"plasma_frequency_eV": 4.22, "rms_fermi_velocity_1e5_m_per_s": 5.3, "resistivity_times_mean_free_path_1e-16_ohm_m2": 15.4, "lowest_plasma_frequency_eV": 3.39, "highest_plasma_frequency_eV": 5.53, "resistivity_times_mean_free_path_along_best_axis_1e-16_ohm_m2": 9.05, "resistivity_times_mean_free_path_along_worst_axis_1e-16_ohm_m2": 23.6}, "ground_state": {"method": "r²SCAN", "program": "dft", "energy_above_hull_meV_per_atom": 2, "magnetic_order": "none"}, "notes_on_the_results": {"notes": ["The plasma frequency is 3.39 eV in the ab plane and 5.53 along c, with a root mean square of 4.22. On their own k-mesh, these sums have 0.35 states per eV and atom at the Fermi level.", "The resistivity times λ is 23.6 × 10⁻¹⁶ Ω m² in the ab plane and 9.05 along c, with a harmonic mean of 15.4."]}, "run_times": {"this_property": ["r²SCAN single point with band energies, 2 runs (8 atoms, 384 k-points): 12 s (bands at 75 k-points) and 15 s (bands at 168 k-points) on 4 vCPUs (AMD EPYC).", "r²SCAN single point with band energies, 3 runs (8 atoms, 384 k-points): from 10 s (bands at 432 k-points) to 14 s (bands at 320 k-points) on 16 vCPUs (AMD EPYC), summing to 35 s.", "BoltzTraP2, band interpolation and Boltzmann transport, 3 runs (8 atoms, 5 bands): from 5 s (75 irreducible k-points) to 8 s (432 irreducible k-points) on 4 vCPUs (Intel Xeon), summing to 19 s.", "Together these used 12 vCPU-minutes."]}}